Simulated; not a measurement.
{"formula": "K3AuO", "space_group": "Pm-3m", "property": "surface energy and band edges", "of": {"face": "(1 0 0)", "termination": "half a plane of KAu, with K2O at 2.59 Å beneath it as cut"}, "method": {"name": "r²SCAN+rVV10 on a slab, with HSE06 for the band edges that are marked so", "program": "dft", "known_error": "In our tests on ten faces, ionisation energies were on average 0.4 eV off in HSE06 and 0.8 in r²SCAN, and up to 1.1 and 1.7 too low (MgO), and seven faces' affinities 0.3 and 0.4 eV off on average, and up to 0.9 and 1.2; the surface energy is untested."}, "notes": ["The cut leaves half of one plane on each side, and a face that ends in a whole plane can have very different values.", "The cut breaks 22.4 K–Au (3.66 Å) and 3.7 K–O (2.59 Å) bonds per nm², for the two new faces together.", "The slab is bare and stoichiometric. A learned potential (PET-OMat) chose its cut and starting positions, from which r²SCAN+rVV10 relaxed it, with its middle held. A reconstruction may have been missed.", "The values leave out spin–orbit coupling."], "caution": "The crystal's structure or ground state is in some doubt; see the notes after the results.", "values": {"surface_energy_J_per_m2": 0.42, "ionisation_energy_eV": 2.67, "electron_affinity_eV": 2.03, "ionisation_energy_hse06_eV": 3.19, "electron_affinity_hse06_eV": 1.74, "gap_at_face_eV": 0.64, "tensile_surface_stress_averaged_over_directions_N_per_m": 0.1, "outer_atoms_move_out_from_slab_middle_A": {"K": -0.04, "Au": -0.2}}, "structure": {"cell": {"a": 5.177}, "sites": [["K", "3c", 0, 0.5, 0.5], ["Au", "1a", 0, 0, 0], ["O", "1b", 0.5, 0.5, 0.5]], "relaxed_in": "r²SCAN+rVV10", "starting_structure": "a measured one from the Crystallography Open Database", "slab": {"atoms": 40, "thickness_A": 20.7, "surface_cell": {"a": 5.18, "b": 10.35, "gamma": 90.0}}}, "ground_state": {"method": "r²SCAN+rVV10", "program": "dft", "energy_above_hull_meV_per_atom": 31, "magnetic_order": "none"}, "notes_on_the_results": {"notes": ["Another cut of this face gives 0.33 J/m², as the mean of its two sides.", "The remaining notes are on the crystal's structure and ground state.", "Learned potentials relaxed some other structures of this formula and put them higher, and DFT didn't calculate them, so one may still be lower.", "In our tests on compounds of Rh, Ir, Pd, Pt or Au with oxygen or a halogen, so narrow a gap in r²SCAN+rVV10 was typically 45 to 65% narrower than HSE06's, which may itself be too wide."]}, "run_times": {"this_property": ["The learned potential PET-OMat, first guess at the structure, which DFT may not use (5 atoms): 11 s on 4 vCPUs (AMD EPYC).", "The learned potential PET-OMat, screening and relaxations of candidate slabs, 3 runs (at most 128 atoms): from 41 s (1 face) to 2.5 min (7 faces) on 16 vCPUs, summing to 5.4 min.", "r²SCAN+rVV10 single point, 12 runs: from 7 s (5 atoms, 252 k-points) to 57 s (30 atoms, 8 k-points, cell with vacuum) on 4 vCPUs, summing to 5.5 min.", "r²SCAN+rVV10 single point, 12 runs (cell with vacuum): from 16 s (20 atoms, 24 k-points) to 98 s (45 atoms, 55 k-points) on 16 vCPUs, summing to 8.6 min.", "r²SCAN+rVV10 relaxation in a fixed cell, 10 runs (cell with vacuum): from 12 s (15 atoms, 25 k-points, 4 steps) to 1.7 min (90 atoms, 6 k-points, 5 steps) on 16 vCPUs (AMD EPYC), summing to 7.9 min.", "r²SCAN+rVV10 single point with band energies, 5 runs (cell with vacuum): from 18 s (20 atoms, 36 k-points, bands at 17 k-points) to 3.1 min (90 atoms, 9 k-points, bands at 12 k-points) on 16 vCPUs (AMD EPYC), summing to 6.7 min.", "r²SCAN+rVV10 single point with band energies, 2 runs (5 atoms, bands at 1 k-point): 5 s (108 k-points) and 5 s (128 k-points) on 4 vCPUs (Intel Xeon).", "HSE06 single point with band energies (5 atoms, 108 k-points, bands at 1 k-point): 14 s on 16 vCPUs (AMD EPYC).", "HSE06 single point, 5 runs (cell with vacuum): from 31 s (15 atoms, 16 k-points) to 2.9 min (60 atoms, 4 k-points) on 16 vCPUs (AMD EPYC), summing to 8.0 min.", "Together these used 10 vCPU-hours.", "These runs were for 5 cuts of its faces together."]}}